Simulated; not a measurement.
{"material": "amorphous Mg₀.₆Al₀.₄O₁.₂ on InGaP₂", "family": "amorphous insulators on silicon, germanium and other cubic channels", "design": {"channel": "InGaP2", "host": "Mg", "guest": "Al", "share": 0.4, "nitrogen": 0}, "what": "one periodic stack of amorphous Mg₀.₆Al₀.₄O₁.₂ and InGaP₂(001), with two interfaces", "formula": "Al30Ga24In24Mg45O102P40", "method": "A stack is periodic, with two abrupt interfaces on InGaP₂(001), and has no native oxide, interlayer, hydrogen or fixed charge. Both of the channel's faces end in Ga and In. The insulator has just enough extra anions to take the electrons of the faces' cut bonds. The channel is an unstrained, ordered cell of eight atoms, and not a random alloy. The insulator was melted and quenched between the faces by the learned potential PET-MAD, with every mass set to 25 u, under restraints that keep the channel whole, its back bonds free of anions, the anions apart and the film unpolarised. Then r²SCAN relaxed it for up to about eight steps at one k-point, with the channel's inner planes held, and lined up the two sides by the potentials at their atoms. The insulator's edges are medians over 6 cells of the glass alone, which PET-MAD quenched and r²SCAN relaxed. They are from PBE0 with 1/ε∞ of exact exchange, in one snapshot of PET-MAD's zero-point and 300 K vibrations. The channel's edges are HSE06's at r²SCAN's lattice, with the valence edge raised as spin–orbit coupling raises r²SCAN's. The code is our DFT code, but for the channel's lattice and spin–orbit shift and the glass's ε∞, which are VASP's.", "check_against_measurements": {"summary": "This method failed its check, against internal photoemission from one group on 12 channels and photoemission from seven groups on silicon. Between channels, a change in the insulator's conduction edge over the channel's valence edge was 0.68 eV off (root mean square), where 0.5 was allowed and predicting no change gives 0.70. A change of insulator was 0.69 eV off for electrons, against 0.64, and 0.87 for holes, against 0.92. Without silica, both were about twice as far off as predicting no change. Against internal photoemission, the conduction edges of insulators other than silica lay 0.5 eV too low on silicon, on average, and 0.5 eV too high on germanium. Barriers for holes were 0.7 eV too high on average, and Al₂O₃'s and HfO₂'s on silicon 0.9 to 2.3 eV too high. Nine of the alloy channels weren't compared, SiGe among them. The channel's gap, which the barrier for electrons subtracts, is unchecked, as are the density, the permittivity and the bonds.", "properties": {}}, "caveats": ["The potential feels no long-range field, and it sets where the ions near the interface end up, and so the interface's dipole. Melting eight pairs again in r²SCAN moved their mean barriers by up to 0.7 eV, and the standard errors leave that out.", "A stack has a gap if r²SCAN gives it over 0.3 eV at its one k-point. The others are averaged in, and the mean is unsound if they are the majority.", "By our own rule, a cell is partly crystallised if its cations' strongest Bragg peak is over half a perfect crystal's. Glassy ones have 0.15 to 0.4 of it, and some lie between.", "The hybrid's gaps of these glasses can miss those of real films by about 2 eV either way. Silica's is 9.9 eV against a measured 8.9 (Afanas'ev and Stesmans, 2000)."], "this_stack": {"electron_barrier_ev": 1.357, "hole_barrier_ev": 3.301, "r2scan_gap_at_one_k_point_ev": 1.61}, "mean_of_all_stacks": {"electron_barrier_ev": 1.667, "hole_barrier_ev": 2.991, "percent_with_a_gap": 100.0}, "partly_crystallised": false, "strongest_bragg_peak_of_the_cations": 0.187, "mean_atom_of_the_channel_faces": {"bonds_to_insulator_anions": 2.0, "bonds_to_insulator_cations": 0.562, "bonds_along_the_face": 0.0, "share_with_under_four_bonds": 0.0}, "largest_force_left_ev_angstrom": 0.073, "quench_ps": 14.1, "structure_from_learned_potential": {"lattice_angstrom": [[11.355, 0.0, 0.0], [0.0, 11.355, 0.0], [0.0, 0.0, 33.105]], "sites_fractional": [["Ga", 0.0199, 0.0114, 0.4345], ["In", 0.2215, 0.2304, 0.4341], ["Ga", 0.9964, 0.5105, 0.4273], ["In", 0.2804, 0.7868, 0.4264], ["Ga", 0.4919, 0.0245, 0.4242], ["In", 0.7907, 0.2705, 0.439], ["Ga", 0.5096, 0.5142, 0.4274], ["In", 0.7266, 0.7418, 0.4304], ["P", 0.1193, 0.3809, 0.3889], ["P", 0.3751, 0.1444, 0.3836], ["P", 0.1105, 0.8751, 0.387], ["P", 0.3919, 0.6361, 0.3859], ["P", 0.6247, 0.3685, 0.3917], ["P", 0.8987, 0.1341, 0.3899], ["P", 0.619, 0.8901, 0.3876], ["P", 0.88, 0.6352, 0.3863], ["Ga", 0.0041, 0.2554, 0.3439], ["In", 0.2479, 0.002, 0.3436], ["Ga", 0.0, 0.7524, 0.3432], ["In", 0.2553, 0.5044, 0.3444], ["Ga", 0.5051, 0.256, 0.3438], ["In", 0.7614, 0.0097, 0.345], ["Ga", 0.5064, 0.7586, 0.3429], ["In", 0.7492, 0.4986, 0.3447], ["P", 0.1144, 0.125, 0.3001], ["P", 0.3856, 0.375, 0.3001], ["P", 0.1144, 0.625, 0.3001], ["P", 0.3856, 0.875, 0.3001], ["P", 0.6144, 0.125, 0.3001], ["P", 0.8856, 0.375, 0.3001], ["P", 0.6144, 0.625, 0.3001], ["P", 0.8856, 0.875, 0.3001], ["Ga", 0.0, 0.0, 0.2572], ["In", 0.25, 0.25, 0.2572], ["Ga", 0.0, 0.5, 0.2572], ["In", 0.25, 0.75, 0.2572], ["Ga", 0.5, 0.0, 0.2572], ["In", 0.75, 0.25, 0.2572], ["Ga", 0.5, 0.5, 0.2572], ["In", 0.75, 0.75, 0.2572], ["P", 0.1144, 0.375, 0.2144], ["P", 0.3856, 0.125, 0.2144], ["P", 0.1144, 0.875, 0.2144], ["P", 0.3856, 0.625, 0.2144], ["P", 0.6144, 0.375, 0.2144], ["P", 0.8856, 0.125, 0.2144], ["P", 0.6144, 0.875, 0.2144], ["P", 0.8856, 0.625, 0.2144], ["Ga", 0.0, 0.25, 0.1715], ["In", 0.25, 0.0, 0.1715], ["Ga", 0.0, 0.75, 0.1715], ["In", 0.25, 0.5, 0.1715], ["Ga", 0.5, 0.25, 0.1715], ["In", 0.75, 0.0, 0.1715], ["Ga", 0.5, 0.75, 0.1715], ["In", 0.75, 0.5, 0.1715], ["P", 0.1144, 0.125, 0.1286], ["P", 0.3856, 0.375, 0.1286], ["P", 0.1144, 0.625, 0.1286], ["P", 0.3856, 0.875, 0.1286], ["P", 0.6144, 0.125, 0.1286], ["P", 0.8856, 0.375, 0.1286], ["P", 0.6144, 0.625, 0.1286], ["P", 0.8856, 0.875, 0.1286], ["Ga", 0.9994, 0.0013, 0.0864], ["In", 0.2532, 0.2446, 0.0867], ["Ga", 0.9941, 0.5031, 0.0833], ["In", 0.256, 0.7455, 0.0876], ["Ga", 0.5045, 0.995, 0.0866], ["In", 0.7565, 0.2467, 0.0863], ["Ga", 0.5009, 0.4997, 0.0894], ["In", 0.757, 0.7462, 0.083], ["P", 0.1234, 0.3778, 0.0449], ["P", 0.3776, 0.1041, 0.0453], ["P", 0.1254, 0.8803, 0.0475], ["P", 0.395, 0.6224, 0.0471], ["P", 0.6138, 0.3749, 0.0481], ["P", 0.8955, 0.13, 0.0404], ["P", 0.6277, 0.8858, 0.0403], ["P", 0.8819, 0.6222, 0.034], ["Ga", 0.038, 0.2437, 0.0018], ["In", 0.2451, 0.9886, 0.9947], ["Ga", 0.0465, 0.748, 0.0022], ["In", 0.258, 0.502, 0.0038], ["Ga", 0.4882, 0.245, 0.014], ["In", 0.7454, 0.0314, 0.9952], ["Ga", 0.5078, 0.749, 0.0056], ["In", 0.6991, 0.5136, 0.9966], ["Mg", 0.3566, 0.0561, 0.7086], ["O", 0.0428, 0.0247, 0.7982], ["O", 0.2066, 0.8222, 0.483], ["O", 0.9083, 0.8034, 0.8029], ["Mg", 0.3202, 0.3378, 0.6803], ["O", 0.7388, 0.9747, 0.7721], ["O", 0.106, 0.5371, 0.7419], ["O", 0.3126, 0.1086, 0.7635], ["Mg", 0.7505, 0.9469, 0.714], ["Al", 0.1615, 0.0066, 0.6225], ["Al", 0.9036, 0.0078, 0.6075], ["O", 0.833, 0.9681, 0.8539], ["Mg", 0.3988, 0.0474, 0.8103], ["O", 0.6884, 0.221, 0.8964], ["Al", 0.7419, 0.1604, 0.6672], ["O", 0.5478, 0.2626, 0.5326], ["O", 0.4655, 0.4422, 0.7865], ["Mg", 0.2768, 0.4415, 0.5019], ["O", 0.813, 0.2256, 0.4996], ["Al", 0.5624, 0.2667, 0.7019], ["Mg", 0.6177, 0.4447, 0.644], ["O", 0.5494, 0.1867, 0.7979], ["Al", 0.921, 0.1208, 0.516], ["Mg", 0.7365, 0.0573, 0.8911], ["O", 0.875, 0.6672, 0.734], ["Al", 0.3807, 0.0158, 0.5778], ["Al", 0.4472, 0.4265, 0.9365], ["O", 0.615, 0.6114, 0.4537], ["O", 0.4013, 0.8847, 0.8349], ["Mg", 0.1952, 0.2267, 0.5451], ["O", 0.2762, 0.7379, 0.6649], ["Al", 0.8386, 0.5081, 0.5808], ["Mg", 0.2819, 0.9777, 0.4864], ["O", 0.3353, 0.5302, 0.9501], ["Mg", 0.123, 0.6564, 0.9258], ["Al", 0.4053, 0.478, 0.7392], ["Al", 0.9736, 0.5636, 0.7157], ["Al", 0.9231, 0.5574, 0.8797], ["O", 0.7804, 0.7516, 0.492], ["Al", 0.5822, 0.393, 0.5614], ["O", 0.6017, 0.6512, 0.972], ["O", 0.8427, 0.0083, 0.94], ["Mg", 0.627, 0.6382, 0.9104], ["O", 0.454, 0.2722, 0.9134], ["Mg", 0.5039, 0.7683, 0.6109], ["Al", 0.4527, 0.4941, 0.8447], ["O", 0.249, 0.0958, 0.5901], ["Mg", 0.9191, 0.6516, 0.5043], ["Al", 0.2294, 0.8595, 0.6952], ["O", 0.6507, 0.1091, 0.7086], ["O", 0.6968, 0.54, 0.6874], ["O", 0.5098, 0.0749, 0.5981], ["Mg", 0.86, 0.6356, 0.7905], ["O", 0.0309, 0.2226, 0.5286], ["O", 0.0762, 0.8418, 0.9549], ["O", 0.5712, 0.7255, 0.737], ["O", 0.9681, 0.7043, 0.8967], ["Mg", 0.3902, 0.264, 0.7809], ["O", 0.3485, 0.1999, 0.8385], ["Mg", 0.625, 0.3767, 0.794], ["Al", 0.0375, 0.3592, 0.9087], ["Mg", 0.9405, 0.8631, 0.9166], ["O", 0.8446, 0.2417, 0.7842], ["Al", 0.1242, 0.471, 0.5947], ["Mg", 0.7956, 0.9185, 0.5116], ["O", 0.3966, 0.0434, 0.5259], ["O", 0.5216, 0.7012, 0.6641], ["O", 0.6419, 0.2739, 0.6552], ["Mg", 0.292, 0.2033, 0.937], ["O", 0.7109, 0.5367, 0.7805], ["O", 0.9274, 0.946, 0.7102], ["Al", 0.7789, 0.8874, 0.812], ["O", 0.7711, 0.5615, 0.8944], ["O", 0.3955, 0.9165, 0.4476], ["Mg", 0.4639, 0.9336, 0.9293], ["Al", 0.2667, 0.7528, 0.6081], ["O", 0.0245, 0.0746, 0.6301], ["O", 0.921, 0.0031, 0.4786], ["O", 0.7681, 0.0582, 0.6294], ["O", 0.6648, 0.3325, 0.7379], ["Al", 0.9833, 0.0184, 0.8465], ["O", 0.299, 0.4455, 0.8476], ["O", 0.9773, 0.5794, 0.829], ["O", 0.1299, 0.1321, 0.9736], ["O", 0.0778, 0.5078, 0.899], ["O", 0.8395, 0.6467, 0.6032], ["O", 0.4802, 0.415, 0.6966], ["O", 0.5261, 0.7815, 0.9023], ["O", 0.3742, 0.8811, 0.7157], ["Mg", 0.6578, 0.9978, 0.5861], ["Al", 0.5445, 0.1028, 0.5165], ["O", 0.1573, 0.0728, 0.4567], ["Mg", 0.1467, 0.1419, 0.7774], ["Mg", 0.0106, 0.0896, 0.6891], ["Mg", 0.6968, 0.1412, 0.7679], ["O", 0.1465, 0.8573, 0.6092], ["Al", 0.5458, 0.8634, 0.8578], ["O", 0.4018, 0.8232, 0.972], ["Al", 0.2391, 0.3014, 0.8519], ["Mg", 0.9207, 0.3625, 0.515], ["O", 0.1587, 0.6235, 0.604], ["O", 0.2966, 0.3631, 0.7395], ["O", 0.655, 0.8276, 0.5955], ["Al", 0.6517, 0.6868, 0.6933], ["Mg", 0.7281, 0.3952, 0.8858], ["O", 0.709, 0.4278, 0.5922], ["Mg", 0.5845, 0.6694, 0.7916], ["O", 0.3826, 0.326, 0.9812], ["O", 0.0628, 0.9147, 0.875], ["Mg", 0.1464, 0.5334, 0.8407], ["O", 0.9081, 0.406, 0.4563], ["O", 0.1303, 0.6242, 0.9837], ["O", 0.2246, 0.4375, 0.6435], ["O", 0.9787, 0.4408, 0.5844], ["O", 0.4844, 0.3833, 0.6055], ["Al", 0.3268, 0.744, 0.8424], ["O", 0.0356, 0.7215, 0.5375], ["O", 0.1317, 0.8129, 0.7327], ["O", 0.4176, 0.4425, 0.4649], ["O", 0.5996, 0.1531, 0.9782], ["O", 0.6139, 0.4015, 0.9495], ["Al", 0.9088, 0.2713, 0.7363], ["O", 0.0553, 0.6055, 0.4685], ["O", 0.569, 0.003, 0.8822], ["O", 0.6558, 0.7996, 0.8268], ["O", 0.4446, 0.6475, 0.8283], ["O", 0.265, 0.7429, 0.8938], ["O", 0.5835, 0.3933, 0.8499], ["Mg", 0.4209, 0.6308, 0.5327], ["Mg", 0.0176, 0.7364, 0.5951], ["Mg", 0.9481, 0.272, 0.8313], ["Mg", 0.9833, 0.1264, 0.9319], ["O", 0.1942, 0.6965, 0.8181], ["O", 0.3082, 0.0191, 0.9343], ["O", 0.2285, 0.4017, 0.5623], ["O", 0.2702, 0.6067, 0.5115], ["Al", 0.7419, 0.4717, 0.7318], ["O", 0.8696, 0.1959, 0.6927], ["Al", 0.7764, 0.7762, 0.6206], ["Mg", 0.9298, 0.7843, 0.686], ["Mg", 0.1762, 0.5955, 0.6648], ["O", 0.2045, 0.0052, 0.6765], ["O", 0.9085, 0.857, 0.6217], ["Mg", 0.6845, 0.5938, 0.5067], ["Mg", 0.3965, 0.6794, 0.9274], ["O", 0.4258, 0.1969, 0.682], ["O", 0.0607, 0.2288, 0.7347], ["O", 0.1239, 0.3043, 0.8134], ["O", 0.3518, 0.6225, 0.7331], ["Mg", 0.5248, 0.2254, 0.8581], ["Mg", 0.1357, 0.376, 0.7558], ["Mg", 0.4582, 0.2859, 0.4802], ["Mg", 0.0321, 0.7567, 0.8422], ["O", 0.8296, 0.5189, 0.5271], ["Mg", 0.3481, 0.4825, 0.6002], ["O", 0.5534, 0.528, 0.5369], ["O", 0.2825, 0.2696, 0.4925], ["Mg", 0.1963, 0.8971, 0.9111], ["Mg", 0.9999, 0.8963, 0.7605], ["O", 0.8942, 0.4277, 0.7274], ["O", 0.7498, 0.794, 0.6753], ["O", 0.9747, 0.2943, 0.9526], ["O", 0.3871, 0.651, 0.5902], ["Mg", 0.4972, 0.2188, 0.6243], ["Al", 0.1464, 0.6932, 0.5024], ["Mg", 0.199, 0.6735, 0.7585], ["O", 0.653, 0.0031, 0.5276], ["O", 0.5345, 0.1351, 0.4637], ["Al", 0.5963, 0.2499, 0.9368], ["O", 0.0135, 0.6346, 0.6714], ["O", 0.1758, 0.2837, 0.9003], ["O", 0.3721, 0.8725, 0.5971], ["O", 0.9757, 0.1503, 0.8735], ["Al", 0.4324, 0.7377, 0.7068], ["O", 0.4848, 0.5375, 0.898], ["O", 0.8799, 0.0206, 0.5558], ["O", 0.9096, 0.3843, 0.8758]]}, "structure_after_r2scan": {"lattice_angstrom": [[11.355, 0.0, 0.0], [0.0, 11.355, 0.0], [0.0, 0.0, 33.105]], "sites_fractional": [["Ga", 0.0121, 0.0047, 0.432], ["In", 0.2171, 0.2244, 0.4328], ["Ga", 0.9901, 0.5032, 0.4265], ["In", 0.2723, 0.7762, 0.4256], ["Ga", 0.4855, 0.0173, 0.4229], ["In", 0.7814, 0.263, 0.4369], ["Ga", 0.5019, 0.5048, 0.4259], ["In", 0.722, 0.7315, 0.4297], ["P", 0.1153, 0.3762, 0.3881], ["P", 0.3719, 0.1411, 0.3823], ["P", 0.105, 0.868, 0.3858], ["P", 0.3886, 0.632, 0.3847], ["P", 0.6204, 0.363, 0.39], ["P", 0.8947, 0.1312, 0.3881], ["P", 0.6166, 0.8844, 0.3877], ["P", 0.8774, 0.6315, 0.3853], ["Ga", 0.0015, 0.2529, 0.3434], ["In", 0.2439, 0.9971, 0.3439], ["Ga", 0.9965, 0.7483, 0.3423], ["In", 0.2517, 0.5003, 0.3444], ["Ga", 0.502, 0.2529, 0.3432], ["In", 0.7574, 0.0057, 0.3449], ["Ga", 0.5042, 0.7563, 0.343], ["In", 0.7462, 0.4949, 0.3447], ["P", 0.1144, 0.125, 0.3001], ["P", 0.3856, 0.375, 0.3001], ["P", 0.1144, 0.625, 0.3001], ["P", 0.3856, 0.875, 0.3001], ["P", 0.6144, 0.125, 0.3001], ["P", 0.8856, 0.375, 0.3001], ["P", 0.6144, 0.625, 0.3001], ["P", 0.8856, 0.875, 0.3001], ["Ga", 0.0, 0.0, 0.2572], ["In", 0.25, 0.25, 0.2572], ["Ga", 0.0, 0.5, 0.2572], ["In", 0.25, 0.75, 0.2572], ["Ga", 0.5, 0.0, 0.2572], ["In", 0.75, 0.25, 0.2572], ["Ga", 0.5, 0.5, 0.2572], ["In", 0.75, 0.75, 0.2572], ["P", 0.1144, 0.375, 0.2144], ["P", 0.3856, 0.125, 0.2144], ["P", 0.1144, 0.875, 0.2144], ["P", 0.3856, 0.625, 0.2144], ["P", 0.6144, 0.375, 0.2144], ["P", 0.8856, 0.125, 0.2144], ["P", 0.6144, 0.875, 0.2144], ["P", 0.8856, 0.625, 0.2144], ["Ga", 0.0, 0.25, 0.1715], ["In", 0.25, 0.0, 0.1715], ["Ga", 0.0, 0.75, 0.1715], ["In", 0.25, 0.5, 0.1715], ["Ga", 0.5, 0.25, 0.1715], ["In", 0.75, 0.0, 0.1715], ["Ga", 0.5, 0.75, 0.1715], ["In", 0.75, 0.5, 0.1715], ["P", 0.1144, 0.125, 0.1286], ["P", 0.3856, 0.375, 0.1286], ["P", 0.1144, 0.625, 0.1286], ["P", 0.3856, 0.875, 0.1286], ["P", 0.6144, 0.125, 0.1286], ["P", 0.8856, 0.375, 0.1286], ["P", 0.6144, 0.625, 0.1286], ["P", 0.8856, 0.875, 0.1286], ["Ga", 0.9988, 0.0007, 0.0859], ["In", 0.2522, 0.2456, 0.0862], ["Ga", 0.9931, 0.5026, 0.0827], ["In", 0.2552, 0.7465, 0.0869], ["Ga", 0.5042, 0.9937, 0.086], ["In", 0.7559, 0.247, 0.0856], ["Ga", 0.501, 0.4988, 0.0886], ["In", 0.7551, 0.7462, 0.0822], ["P", 0.1191, 0.374, 0.0433], ["P", 0.3747, 0.1016, 0.0447], ["P", 0.1216, 0.8774, 0.0455], ["P", 0.3927, 0.6203, 0.0461], ["P", 0.6105, 0.372, 0.0462], ["P", 0.8918, 0.1265, 0.0392], ["P", 0.6227, 0.8819, 0.0385], ["P", 0.8776, 0.6194, 0.0325], ["Ga", 0.0323, 0.2392, 0.9998], ["In", 0.2409, 0.989, 0.9938], ["Ga", 0.0397, 0.7432, 0.0009], ["In", 0.2527, 0.5014, 0.0028], ["Ga", 0.4851, 0.2401, 0.0119], ["In", 0.74, 0.0282, 0.9937], ["Ga", 0.5043, 0.743, 0.0026], ["In", 0.6937, 0.5081, 0.9933], ["Mg", 0.3458, 0.0441, 0.7065], ["O", 0.0317, 0.0145, 0.7955], ["O", 0.1954, 0.814, 0.4813], ["O", 0.8985, 0.7928, 0.8], ["Mg", 0.3078, 0.3241, 0.6788], ["O", 0.7322, 0.9648, 0.7697], ["O", 0.1008, 0.5269, 0.7315], ["O", 0.3012, 0.0989, 0.7608], ["Mg", 0.7399, 0.9369, 0.7117], ["Al", 0.1503, 0.9933, 0.6204], ["Al", 0.8926, 0.9968, 0.6048], ["O", 0.8242, 0.956, 0.852], ["Mg", 0.3902, 0.0384, 0.8073], ["O", 0.6788, 0.2116, 0.8933], ["Al", 0.731, 0.1504, 0.6642], ["O", 0.5381, 0.2509, 0.5309], ["O", 0.4552, 0.4296, 0.7838], ["Mg", 0.2663, 0.4321, 0.5002], ["O", 0.8034, 0.2155, 0.4967], ["Al", 0.5515, 0.2542, 0.6993], ["Mg", 0.6013, 0.4347, 0.6426], ["O", 0.5374, 0.1717, 0.7952], ["Al", 0.911, 0.1105, 0.5133], ["Mg", 0.7285, 0.0485, 0.8889], ["O", 0.871, 0.6599, 0.7308], ["Al", 0.3688, 0.003, 0.5749], ["Al", 0.4392, 0.4173, 0.9343], ["O", 0.6105, 0.5999, 0.4513], ["O", 0.3924, 0.8749, 0.8316], ["Mg", 0.1828, 0.2176, 0.5437], ["O", 0.2678, 0.7237, 0.6634], ["Al", 0.8269, 0.4942, 0.5797], ["Mg", 0.2706, 0.9704, 0.4838], ["O", 0.3294, 0.5216, 0.9486], ["Mg", 0.1065, 0.6527, 0.9247], ["Al", 0.3952, 0.466, 0.7367], ["Al", 0.9608, 0.554, 0.7096], ["Al", 0.9122, 0.5485, 0.8769], ["O", 0.7736, 0.7391, 0.4911], ["Al", 0.5694, 0.3814, 0.5599], ["O", 0.598, 0.6459, 0.9687], ["O", 0.8335, 0.0014, 0.9378], ["Mg", 0.6161, 0.6288, 0.9071], ["O", 0.4455, 0.2634, 0.9102], ["Mg", 0.4929, 0.7576, 0.6094], ["Al", 0.4423, 0.4834, 0.8421], ["O", 0.2361, 0.0811, 0.5867], ["Mg", 0.912, 0.6403, 0.5054], ["Al", 0.2189, 0.8481, 0.6925], ["O", 0.6409, 0.0979, 0.7056], ["O", 0.6861, 0.5294, 0.6849], ["O", 0.4976, 0.0644, 0.5946], ["Mg", 0.8529, 0.6247, 0.7869], ["O", 0.0213, 0.2128, 0.5247], ["O", 0.0633, 0.8303, 0.9518], ["O", 0.56, 0.7161, 0.7345], ["O", 0.9553, 0.6966, 0.8932], ["Mg", 0.3794, 0.2541, 0.7788], ["O", 0.337, 0.1901, 0.836], ["Mg", 0.6153, 0.3674, 0.7912], ["Al", 0.0272, 0.3523, 0.9068], ["Mg", 0.9282, 0.8551, 0.9138], ["O", 0.8348, 0.2337, 0.7812], ["Al", 0.1126, 0.4556, 0.5948], ["Mg", 0.7878, 0.9074, 0.5101], ["O", 0.388, 0.0302, 0.5231], ["O", 0.511, 0.688, 0.6617], ["O", 0.6293, 0.2624, 0.6523], ["Mg", 0.2824, 0.1974, 0.9353], ["O", 0.7018, 0.527, 0.7771], ["O", 0.9161, 0.937, 0.7069], ["Al", 0.77, 0.8769, 0.8098], ["O", 0.7606, 0.5524, 0.8912], ["O", 0.3827, 0.9115, 0.4438], ["Mg", 0.4543, 0.9236, 0.9264], ["Al", 0.2564, 0.7386, 0.6071], ["O", 0.014, 0.0631, 0.6271], ["O", 0.9108, 0.9941, 0.4753], ["O", 0.7572, 0.0491, 0.6259], ["O", 0.6529, 0.321, 0.7351], ["Al", 0.9737, 0.0091, 0.8441], ["O", 0.2881, 0.4349, 0.8446], ["O", 0.9702, 0.5692, 0.8262], ["O", 0.1256, 0.129, 0.9712], ["O", 0.0662, 0.5014, 0.8979], ["O", 0.8262, 0.6358, 0.5994], ["O", 0.4687, 0.4026, 0.6936], ["O", 0.5149, 0.7717, 0.8987], ["O", 0.364, 0.8699, 0.7127], ["Mg", 0.6452, 0.9856, 0.584], ["Al", 0.5357, 0.0921, 0.5152], ["O", 0.1503, 0.0658, 0.4529], ["Mg", 0.1356, 0.1328, 0.7749], ["Mg", 0.9992, 0.0803, 0.6862], ["Mg", 0.6868, 0.1303, 0.7656], ["O", 0.1358, 0.8424, 0.6093], ["Al", 0.5366, 0.855, 0.8549], ["O", 0.3967, 0.812, 0.9686], ["Al", 0.2275, 0.2914, 0.849], ["Mg", 0.9111, 0.3512, 0.5126], ["O", 0.1541, 0.607, 0.6027], ["O", 0.2856, 0.3518, 0.7375], ["O", 0.6432, 0.8157, 0.5927], ["Al", 0.6406, 0.6759, 0.6912], ["Mg", 0.7166, 0.3863, 0.8836], ["O", 0.6949, 0.4178, 0.5904], ["Mg", 0.5742, 0.6602, 0.789], ["O", 0.379, 0.3166, 0.9783], ["O", 0.0539, 0.9063, 0.8725], ["Mg", 0.14, 0.5283, 0.8412], ["O", 0.8997, 0.397, 0.4536], ["O", 0.1231, 0.619, 0.982], ["O", 0.2099, 0.4207, 0.642], ["O", 0.9666, 0.4277, 0.5845], ["O", 0.4697, 0.3721, 0.603], ["Al", 0.3179, 0.7347, 0.8397], ["O", 0.0306, 0.709, 0.5379], ["O", 0.12, 0.8016, 0.7296], ["O", 0.4033, 0.4271, 0.4595], ["O", 0.5947, 0.1485, 0.9761], ["O", 0.6066, 0.3939, 0.9461], ["Al", 0.8984, 0.2618, 0.7331], ["O", 0.0469, 0.5957, 0.4682], ["O", 0.5602, 0.9938, 0.8797], ["O", 0.6455, 0.7908, 0.8237], ["O", 0.4338, 0.6365, 0.8253], ["O", 0.2539, 0.734, 0.8909], ["O", 0.5736, 0.3831, 0.8468], ["Mg", 0.4134, 0.6218, 0.532], ["Mg", 0.0078, 0.7182, 0.5964], ["Mg", 0.9379, 0.2629, 0.8287], ["Mg", 0.9745, 0.1191, 0.9297], ["O", 0.185, 0.6872, 0.8152], ["O", 0.2993, 0.0101, 0.9323], ["O", 0.2152, 0.3919, 0.5601], ["O", 0.2664, 0.5987, 0.5078], ["Al", 0.7305, 0.4591, 0.729], ["O", 0.8588, 0.1872, 0.6893], ["Al", 0.7646, 0.7642, 0.618], ["Mg", 0.919, 0.7759, 0.6833], ["Mg", 0.1644, 0.5807, 0.6656], ["O", 0.1946, 0.9945, 0.6739], ["O", 0.8958, 0.8461, 0.6186], ["Mg", 0.6767, 0.5799, 0.5049], ["Mg", 0.3859, 0.6705, 0.9251], ["O", 0.4151, 0.1841, 0.6795], ["O", 0.0502, 0.2191, 0.7314], ["O", 0.1136, 0.2926, 0.8101], ["O", 0.3417, 0.61, 0.7307], ["Mg", 0.5153, 0.2145, 0.8555], ["Mg", 0.1239, 0.3678, 0.7522], ["Mg", 0.4486, 0.2756, 0.4793], ["Mg", 0.0224, 0.7483, 0.8395], ["O", 0.8211, 0.5046, 0.5255], ["Mg", 0.3333, 0.4731, 0.5991], ["O", 0.5415, 0.5123, 0.5327], ["O", 0.2732, 0.2595, 0.4917], ["Mg", 0.1856, 0.8887, 0.9098], ["Mg", 0.9884, 0.8866, 0.7576], ["O", 0.8833, 0.4184, 0.7235], ["O", 0.7382, 0.7829, 0.6726], ["O", 0.9655, 0.2868, 0.9505], ["O", 0.3788, 0.6386, 0.5887], ["Mg", 0.4844, 0.2069, 0.6221], ["Al", 0.1394, 0.6839, 0.5018], ["Mg", 0.1873, 0.6617, 0.7555], ["O", 0.6438, 0.9906, 0.5253], ["O", 0.5277, 0.1267, 0.4622], ["Al", 0.5875, 0.2415, 0.9339], ["O", 0.9988, 0.6268, 0.665], ["O", 0.1639, 0.2755, 0.8975], ["O", 0.3604, 0.8594, 0.5939], ["O", 0.9633, 0.1407, 0.8709], ["Al", 0.4206, 0.7253, 0.7042], ["O", 0.4743, 0.5272, 0.895], ["O", 0.8731, 0.0096, 0.5528], ["O", 0.9007, 0.3758, 0.8733]]}, "definitions": "The barrier for holes is the channel's valence edge less the insulator's, and that for electrons is the insulator's conduction edge less the channel's. By our own rule, the glass's valence edge passes over one filled level for every 20 anions, which in oxides usually puts it 0.2 to 0.7 eV under the highest, and with nitrogen can put it further. Its conduction edge passes over up to as many empty levels that are spread over fewer than ten atoms.", "run_times": ["r²SCAN and HSE06 on the channel's crystal in our DFT code (8 atoms): 85 s on 16 vCPUs (Intel Xeon).", "melt, quench and vibrations of the glass with PET-MAD, 6 runs (132 atoms): 1,480 to 3,333 s each on 4 vCPUs (AMD EPYC, Intel Xeon).", "r²SCAN relaxation of the glass in our DFT code, 6 runs (132 atoms): 103 to 296 s each on 16 vCPUs (AMD EPYC).", "levels of the glass in our DFT code, once with HSE06 and twice with dielectric-dependent PBE0, 6 runs (132 atoms): 271 to 443 s each on 16 vCPUs (AMD EPYC).", "melt and quench of the insulator on the channel with PET-MAD, 10 runs (265 atoms): 565 to 5,473 s each on 16 vCPUs (AMD EPYC, Intel Xeon).", "r²SCAN relaxation of the stack in our DFT code, 10 runs (265 atoms): 177 to 570 s each on 16 vCPUs (AMD EPYC, Intel Xeon)."]}